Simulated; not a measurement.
{"formula": "Ta2O5", "space_group": "C2/m", "property": "lattice thermal conductivity", "of": {"temperature_K": 600}, "method": {"name": "the phonons' Boltzmann equation with three-phonon, four-phonon and isotope scattering, and wave-like tunnelling between branches, on forces from r²SCAN", "program": "The DFT code, phono3py 4.13 and FourPhonon 1.3, with our own scripts for the force constants", "known_error": "In our test of r²SCAN near 300 K on 7 crystals with such strongly damped phonons, it was typically a factor of 1.4 from the measured value, and mostly too low."}, "notes": ["The conductivity is a mean over directions, for the perfect lattice as it is at 0 K, whether or not that survives to this temperature.", "The force constants were fitted to the forces in 206 randomly displaced supercells, with Born charges found by perturbation theory with r²SCAN.", "The strongest bonds set the cubic forces' share, which says little of a loosely held atom.", "The carriers' medians are weighted by the heat that each mode carries, and that of the free path needn't be the product of the other two. These medians follow whichever modes still carry the heat, so more scattering can raise them.", "The carriers' speed along a direction is only its part that way, and the figures that name no direction are of the mean.", "Branches are counted from the lowest at each wavevector.", "The phonons' mesh has 1,690 wavevectors, and a listed mode's share of the heat is that of all its equivalent wavevectors together. The modes nearest Γ also stand for the longer waves that the mesh misses, so their shares, and those of the lowest frequencies, depend on the mesh. The four-phonon rates are sampled at random, so the lifetime and share of a mode that is scattered mostly that way can be far off.", "Tunnelling between branches is in the conductivity, and is left out of the shares of the heat and of the medians. Tunnelling isn't calculated again for any figure in grains, with one isotope or without four-phonon scattering.", "The grains' walls are taken to scatter every phonon.", "Wavevectors q are in the reciprocal axes of the conventional cell.", "The values leave out spin–orbit coupling.", "The remaining notes are on the crystal's structure and ground state.", "The gap in r²SCAN is typically 20 to 30% too narrow, by our tests."], "caution": "Some of these results are doubtful; see the notes after them.", "values": {"conductivity_W_per_m_K": 5.5, "conductivity_by_axis_W_per_m_K": {"a": 3.4, "b": 4.5, "c": 8.6}, "isotopically_pure_conductivity_W_per_m_K": 5.5, "conductivity_in_100_nm_grains_W_per_m_K": 4.9, "lattice_thermal_diffusivity_mm2_per_s": 2.0, "isochoric_heat_capacity_MJ_per_m3_K": 2.75, "heat_carriers": {"median_free_path_nm": 6.3, "median_speed_km_per_s": 4.1, "median_lifetime_ps": 1.6, "percent_of_heat_capacity_that_carries_half_the_heat": 3.8}, "heat_carriers_along_the_best_direction": {"median_speed_km_per_s": 4.5, "median_lifetime_ps": 0.91, "percent_of_heat_capacity_that_carries_half_the_heat": 2.5}, "heat_carriers_along_the_worst_direction": {"median_speed_km_per_s": 2.9, "median_lifetime_ps": 2.2, "percent_of_heat_capacity_that_carries_half_the_heat": 0.61}, "frequency_below_which_heat_is_carried_cm-1": {"50%": 95, "90%": 381}, "percent_of_heat_by_frequency_cm-1": {"0 to 100": 53, "100 to 200": 23, "200 to 300": 10, "300 to 400": 6, "400 to 500": 2, "500 to 600": 1, "600 to 700": 2, "over 700": 3}, "percent_of_heat_by_branch": {"1": 15, "2": 27, "3": 18, "4": 7, "5": 3, "6": 3, "7 to 21": 26}, "modes_that_carry_the_most_heat": [{"branch": 2, "at": "q = (1/5, 0, 0)", "equivalent_wavevectors": 2, "frequency_cm-1": 15, "speed_km_per_s": 2.9, "lifetime_ps": 160, "percent_of_heat": 2.1}, {"branch": 2, "at": "q = (0, 1/13, 0)", "equivalent_wavevectors": 2, "frequency_cm-1": 18, "speed_km_per_s": 2.6, "lifetime_ps": 100, "percent_of_heat": 1.6}, {"branch": 2, "at": "q = (0, 0, 1/13)", "equivalent_wavevectors": 2, "frequency_cm-1": 18, "speed_km_per_s": 2.6, "lifetime_ps": 79, "percent_of_heat": 1.2}, {"branch": 3, "at": "q = (0, 1/13, 0)", "equivalent_wavevectors": 2, "frequency_cm-1": 45, "speed_km_per_s": 6.3, "lifetime_ps": 9.7, "percent_of_heat": 0.9}, {"branch": 1, "at": "q = (1/5, 1/13, 0)", "equivalent_wavevectors": 4, "frequency_cm-1": 23, "speed_km_per_s": 2.6, "lifetime_ps": 30, "percent_of_heat": 0.7}, {"branch": 3, "at": "q = (1/5, 0, 0)", "equivalent_wavevectors": 2, "frequency_cm-1": 35, "speed_km_per_s": 6.4, "lifetime_ps": 11, "percent_of_heat": 0.7}, {"branch": 1, "at": "q = (0, 1/13, 1/13)", "equivalent_wavevectors": 4, "frequency_cm-1": 22, "speed_km_per_s": 2.6, "lifetime_ps": 24, "percent_of_heat": 0.6}, {"branch": 2, "at": "q = (1/5, 1/13, 0)", "equivalent_wavevectors": 4, "frequency_cm-1": 27, "speed_km_per_s": 3.4, "lifetime_ps": 14, "percent_of_heat": 0.6}], "heat_capacity_weighted_anharmonic_linewidth_percent_of_frequency": 6.6, "cubic_forces_at_classical_thermal_displacements_percent_of_harmonic": 19, "four_phonon_percent_of_heat_carrying_phonons_scattering": 18, "tunnelling_percent_of_conductivity": 13}, "structure": {"cell": {"a": 12.996, "b": 3.836, "c": 3.879, "beta": 90.36}, "sites": [["Ta", "4i", 0.1459, 0, 0.0296], ["O", "2a", 0, 0, 0], ["O", "4i", 0.1491, 0, 0.5081], ["O", "4i", 0.3148, 0, 0.9983]], "relaxed_in": "r²SCAN", "starting_structure": "a calculated one from the Open Quantum Materials Database"}, "ground_state": {"method": "r²SCAN", "program": "dft", "energy_above_hull_meV_per_atom": 14, "magnetic_order": "none"}, "notes_on_the_results": {"notes": ["The conductivity would be 26% higher without four-phonon scattering, and 3% lower in the relaxation-time approximation.", "Our own correction for the longest sound waves, which phono3py's mesh samples poorly, gives 5% of the conductivity.", "At 600 K its phonons are strongly damped. Heat then also shifts their frequencies, which is left out, and can change the value by a third or more.", "A separate calculation of its harmonic spectrum, by frozen waves, found no imaginary mode at its own wavevectors.", "The remaining notes are on the crystal's structure and ground state.", "The crystal lies 14 meV per atom above another structure of this formula, one built by analogy with a form of Nb₂O₅, in space group C2/c."]}, "run_times": {"this_property": ["Drawing of randomly displaced supercells: 1 s on 4 vCPUs (Intel Xeon).", "r²SCAN single point, 210 runs: from 6 s (28 atoms, 2×2×2 k-mesh) to 21 s (35 atoms, 15 k-points) on 4 vCPUs (AMD EPYC), summing to 40 min.", "r²SCAN DFPT permittivity and Born charges with their ground state (7 atoms, 100 k-points, 100-point k-mesh for the density and further k-points of its own for the field's response): 12 s on 16 vCPUs (AMD EPYC).", "phono3py and FourPhonon, phonon Boltzmann transport with three-phonon scattering and randomly sampled four-phonon processes, after a fit of force constants to given forces (7 atoms, 1,690 three-phonon q-points): 5.3 min on 16 vCPUs (Intel Xeon).", "Together these used 4.2 vCPU-hours."]}}